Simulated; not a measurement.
{"formula": "Cr2ReO6", "space_group": "P4_2/mnm", "property": "refractive index and optical absorption", "method": {"name": "r²SCAN+U by independent particles, moved to HSE06's gap, without excitons, local fields, phonons or spin–orbit coupling", "program": "dft", "known_error": "We have no test on magnets, and in our tests on 54 other crystals with direct gaps over 1.2 eV, it missed the refractive index measured below the gap by 3% on average."}, "notes": ["Spin–orbit coupling, which is left out, may change the gap and this spectrum.", "The onsets share the error of HSE06's gap. In our tests on 44 magnetic insulators of 3d metals, HSE06 missed the measured gap, mostly an edge of absorption, by 0.7 eV on average, and was usually too wide.", "The remaining notes are on the crystal's structure and ground state.", "The magnetic orders were compared without spin–orbit coupling, which is strong on Re, and can change which is lowest.", "r²SCAN+U can choose the wrong magnetic order, or give one to a crystal that really has none."], "caution": "Some of these results are doubtful; see the notes after them.", "values": {"refractive_index_at_long_wavelengths": 2.74, "electronic_permittivity": 7.51, "refractive_index_at_589_nm": 3.04, "refractive_index_at_589_nm_by_polarisation": {"across c": 2.97, "along c": 3.19}, "birefringence_at_long_wavelengths": 0.114, "birefringence_at_589_nm": 0.214, "abbe_number": null, "onset_of_direct_absorption_at_1_per_μm_eV": 1.86, "onset_above_band_gap_eV": 0.49, "onset_of_direct_absorption_at_10_per_μm_eV": 2.02, "direct_absorption_at_589_nm_per_μm": 9.2, "efficiency_of_an_ideal_solar_cell_0.5_μm_thick_by_direct_absorption_percent": 17.7}, "structure": {"cell": {"a": 4.526, "c": 9.027}, "sites": [["Cr", "4e", 0, 0, 0.3339], ["Re", "2a", 0, 0, 0], ["O", "4f", 0.2964, 0.2964, 0], ["O", "8j", 0.3071, 0.3071, 0.3365]], "relaxed_in": "r²SCAN+U (U = 1 eV on Cr)", "starting_structure": "a measured one from the Crystallography Open Database"}, "ground_state": {"method": "r²SCAN+U", "program": "dft", "energy_above_hull_meV_per_atom": 11, "magnetic_order": "ferromagnetic"}, "notes_on_the_results": {"notes": ["Every transition is moved up by 1.04 eV, which makes the least direct gap 1.82 eV, as in HSE06. The band gap in HSE06 is 1.37 eV, and without phonons nothing is absorbed between the two.", "The transition across r²SCAN+U's least direct gap, at A, is weak: its Kane energy 2|p|²/m is 0.04 eV, as a mean over polarisations (0.05 across c and 0.00 along c). Several states lie at each end, and the Kane energy is summed over those at one end. The first transition at that point whose mean Kane energy is 1 eV or more lies 0.70 eV higher.", "The polarisations' onsets lie close together: their spread, from where one reaches 1 per μm to where all do, is 0.03 eV.", "Up to 9 eV, the mean ε₂, smoothed, has peaks of 2.5 at 2.1 eV, 6.6 at 2.8 eV, 9.9 at 4.9 eV and 5.8 at 8.1 eV.", "Light of 589 nm lies above the direct gap, so the index there is the real part of a complex one, which we haven't tested and which can change fast with the wavelength. The mean index rises by 0.0340 from 656 to 486 nm, for an Abbe number of 59.9, which doesn't count, since the crystal absorbs at or near those wavelengths.", "Sunlight (AM1.5G) offers 34.0 mA/cm² above the band gap of 1.37 eV, of which a film 500 nm thick on a mirror, with no reflection at its front, absorbs 18.2 by direct transitions. With only the radiative loss of a perfect absorber with that gap, a film's efficiency would be 17.7%. With so indirect a gap a real film also absorbs with a phonon's help, as silicon does, and could be far more efficient. That is as uncertain as the absorption near the edge.", "The shift exceeds the gap that it corrects, so the strength of the absorption near the edge is uncertain. Where that absorption is strong, the index is uncertain too, even at long wavelengths. In a magnet one shift for all transitions is crude, and those within an ion's own shell, which colour many such crystals, are missing. If p, d or f levels of Re form a band edge, spin–orbit coupling mixes them, which can brighten a weak or forbidden transition, though not one that parity forbids.", "HSE06 can hold up moments and open a false gap in a compound of a 4d or 5d metal that is really a metal, as many ruthenates and molybdates are.", "The remaining notes are on the crystal's structure and ground state.", "The gap depends on the magnetic order: on the k-points of the final runs in r²SCAN+U, an order with opposed spins at +6.5 meV per Cr or Re atom has a gap about 0.4 eV wider than the given order's.", "The crystal has moments on Re, which has no U, and in our tests on such compounds the gap in r²SCAN+U was typically a third of HSE06's."]}, "run_times": {"this_property": ["HSE06 single point with band energies (18 atoms, 75 k-points, bands at 5 k-points, spin-polarised): 44 s on 16 vCPUs (AMD EPYC).", "r²SCAN+U single point with independent-particle optics, 2 runs (18 atoms, 256 k-points, spin-polarised): 27 s (1 k-point for the optics, 53 empty bands) and 4.6 min (75 empty bands) on 16 vCPUs (AMD EPYC).", "Together these used 93 vCPU-minutes."]}}